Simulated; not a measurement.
{"formula": "Hf2Pd2Au2InAl", "space_group": "P-4m2", "property": "orbital make-up of the electronic states", "method": {"name": "r²SCAN, with Löwdin's projections of the states", "program": "our DFT code", "known_error": "In our tests on 61 crystals, our DFT code and VASP agreed within 0.05 eV on a centre and 1 point on a share nine times in ten, but another choice of orbitals often changes a share by 10 to 60% of itself, and typically moves a centre by 0.1 eV, or by 0.3 for an early metal's d and 0.7 for a metal's p."}, "notes": ["Our DFT code projects the states on free atoms' orbitals, made orthogonal by Löwdin's method, and our own script averages over energy, so counts and shares are approximate.", "A shell's centre is the mean energy of the middle 80% of its filled states, over all its element's atoms, and its marks are the means around their 10% and 90% points. Its count includes its share of the bonds, so a formally empty shell has one too.", "Energies are from the Fermi level, and states are counted down to −12 eV, or −17 for Hf 5d, In 5s, In 5p and Al 3p. A shell may have gaps between its marks, so its centre is a mean and needn't be a level. Weight in a distant band can pull a mark far out, and the centre too.", "Densities of states are of both spins, and are converged to about 5%, except beside narrow peaks and in dips. Those at the Fermi level are averaged over about 0.1 eV, so beside a steep edge they take in its tail.", "The rest of the states lies in shells that aren't named, such as most elements' outer s, or in no orbital, as between the atoms. Most metals' empty p shells aren't projected on, so their neighbours' counts and shares take in part of that weight.", "These states are calculated without spin–orbit coupling, which would split Au 5d, Hf 5d and In 5p."], "structure": {"cell": {"a": 4.589, "c": 6.703}, "sites": [["Hf", "1a", 0, 0, 0], ["Hf", "1c", 0.5, 0.5, 0.5], ["Pd", "2g", 0, 0.5, 0.2696], ["Au", "2g", 0, 0.5, 0.7375], ["In", "1b", 0.5, 0.5, 0], ["Al", "1d", 0, 0, 0.5]], "relaxed_in": "r²SCAN", "starting_structure": "a calculated one from the Open Quantum Materials Database"}, "values": {"filled_shells": {"Hf 5d": {"electrons_per_atom": 3.0, "centre_eV": -3.04, "lower_mark_eV": -6.6, "upper_mark_eV": -0.3}, "Pd 4d": {"electrons_per_atom": 9.3, "centre_eV": -3.52, "lower_mark_eV": -5.1, "upper_mark_eV": -2.0}, "Au 5d": {"electrons_per_atom": 9.5, "centre_eV": -5.7, "lower_mark_eV": -6.5, "upper_mark_eV": -3.8}, "In 5s": {"electrons_per_atom": 1.1, "centre_eV": -6.66, "lower_mark_eV": -8.9, "upper_mark_eV": -2.1}, "In 5p": {"electrons_per_atom": 2.6, "centre_eV": -3.5, "lower_mark_eV": -6.9, "upper_mark_eV": -0.7}, "Al 3p": {"electrons_per_atom": 2.5, "centre_eV": -3.61, "lower_mark_eV": -6.9, "upper_mark_eV": -0.6}}, "states_at_the_fermi_level_per_eV_per_atom": 0.41, "mean_states_per_eV_per_atom_in_ranges_from_the_fermi_level": {"−1.5 to 0 eV": 0.49, "−0.3 to 0 eV": 0.48, "0 to 0.3 eV": 0.32, "0 to 1.5 eV": 0.33}, "shares_at_the_fermi_level_percent": {"Hf 5d": 49, "Pd 4d": 14, "Al 3p": 11, "In 5p": 8, "Au 5d": 7, "In 5s": 1, "the rest": 10}, "states_at_the_fermi_level_per_eV_per_atom_of_its_element": {"Hf 5d": 0.8, "Pd 4d": 0.22, "Au 5d": 0.12, "In 5s": 0.027, "In 5p": 0.25, "Al 3p": 0.35}}, "ground_state": {"method": "r²SCAN", "program": "our DFT code", "energy_above_hull_meV_per_atom": 89, "magnetic_order": "none"}, "notes_on_the_results": {"notes": ["Within 1.5 eV of the Fermi level the density of states, per eV and atom and averaged over about 0.1 eV, is highest (0.58) at the lower end of that range. Within 1.5 eV of the Fermi level it is lowest (0.27) at +0.80 eV."]}, "run_times": {"this_property": ["Our DFT code, r²SCAN single point with density of states (8 atoms, 384 k-points, 1,960-point k-mesh for the density of states): 39 s on 16 vCPUs (Intel Xeon)."]}}